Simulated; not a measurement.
{"subject": "A step of wet etching: the Si–Ge bond of Si(GeH₃)F₂–GeH₃, attacked in water by water, with 3 further water molecules", "context": "The cluster is a free molecule that stands for one site of SiGe, with no lattice to hold it. The etchant is met in rinses and every aqueous bath. Clusters and etchants are crossed systematically, so this needn't be a workable etch, and one step's rate isn't a film's etch rate.", "cluster_smiles": "F[Si:1](F)([GeH3])[GeH3:2]", "etchant_smiles": "[OH2:3]", "numbered_atoms": "1 is the centre, 2 leaves it, and 3 or an atom like it attacks. Protons on N, O, S and halogens are free to move, so the names are of the starting forms.", "total_charge": 0, "method": {"search": "A learned potential (OrbMol-v2), with a correction for the solvent that we fitted to DFT, searched at random for the complexes, intermediates and saddles, with protons passing directly or by way of the other molecules. It kept only paths on which the named etchant breaks the named bond, though a water may bind the centre too, and which leave the cluster's other bonds whole. So an attack by another of the molecules, on another bond or on a capping group may be faster. Most of that search ran on a quicker network that we taught to copy the potential, which then refined the lowest. All structures are closed shells, so no path by way of radicals, or of the solid's own electrons and holes, was searched.", "structures_and_vibrations": "B3LYP-D4 in PySCF, in a C-PCM continuum of water with SMD's radii (but at least 2 Å for metals), then converged the lowest candidates, followed each saddle downhill to both its ends by relaxations in short steps, and gave the vibrations, by differences of its forces. Its basis is def2-SVP on H to F, and def2-TZVP on heavier atoms without the main groups' f functions, with diffuse functions on N, chalcogens and halogens. Every structure, vibration and energy here is from DFT or beyond. ", "energies": "Final energies are single points by PySCF, in the def2-TZVPD basis with density fitting, in SMD's continuum of water at 25 °C, with SMD18's radii for Br and I and at least 2 Å for each metal. Elements past Kr have def2's scalar-relativistic core potentials, and there is no other relativity, no spin–orbit coupling and no counterpoise correction. The second continuum is C-PCM, with 1.2 times the van der Waals radii (1.32 Å for H, and at least 2.4 Å for metals) and no surface tensions. The values in a vacuum are on the same structures. There most ions with two or more negative charges don't bind their last electrons, which only the basis holds in. CCSD(T) is a composite estimate of its basis limit in a vacuum, with ωB97M-V's solvation energy added: Hartree–Fock in quadruple zeta, MP2's correlation extrapolated from triple and quadruple zeta (both by PySCF), and Psi4's DLPNO-CCSD(T) less its local MP2 in triple zeta, with its normal cut-offs, but for a tight one on pairs and looser ones on triples. The bases are jun-cc-pV(n+d)Z for H, B to F and Al to Cl, cc-pwCVnZ for the d block, and aug-cc-pwCVnZ less its highest diffuse shell for the heavier p block, with core potentials from Cu on. The d block's outer cores and the heavier p block's d shells are correlated, and other cores are frozen. On 14 small reactions of ours, the local approximation was 0.014 eV (0.6% of their mean size) from canonical CCSD(T) on average, and at most 0.04 eV (3%), and bound every complex a little too weakly.", "charges_and_bond_orders": "Charges, Wiberg's bond orders (both in intrinsic atomic orbitals) and frontier levels are ωB97M-V's in SMD. Atoms are numbered by their lines in that point's own structure, and angles are in degrees.", "free_energies": "A free energy adds to each method's energy the zero-point and thermal terms of a rigid rotor and harmonic oscillator, with Grimme's free-rotor entropy for soft modes, at 1 mol/L. Each state is the lowest arrangement that was found for it, with no symmetry number or entropy of conformers, so values are for one bond. Changes of conformer and of hydrogen bonds, the moves of protons away from an intermediate's centre or within the reactants' and products' complexes, and a metal's uptake of water are all taken to be fast.", "barriers_and_rates": "The barrier is the largest rise in free energy along the path, from the separate reactants, their complex, or any intermediate that is reached before that rise's top. B3LYP-D4, with estimated thermal terms, judges which minima off the path are so reached. But where such a minimum seemed deep enough to raise the barrier, and its way in lay within about 30 kJ/mol of that top, ωB97M-V at 25 °C settles it for all methods. Every method's barrier is along the path that is lowest by ωB97M-V, which needn't be its own lowest. Rates are Eyring's, with no tunnelling or recrossing. The continuum is that of pure water at 25 °C at every temperature, which is a rough stand-in for a hot or concentrated bath, and its own entropy is counted in the energy. Bringing molecules together costs a gas's entropy here, so a barrier from the separate reactants probably grows too fast with temperature, by roughly 15 kJ/mol in 100 K, and these rates give no reliable activation energy."}, "known_errors": "These calculations missed their check against measurements, in every method. On 31 measured rates of molecules in water, ωB97M-V's barriers are 13 kJ/mol (17%) off on average, which is over a hundredfold in rate. It orders 49 of 53 clearly different pairs of molecules' rates rightly, but its differences are about as far off as the measured ones are large. Against 19 etch rates of Si, Ge and their compounds, each taken as one site's barrier, it's 27 kJ/mol (30%) off, and orders only 16 of 21 clear pairs rightly, so it doesn't predict selectivities. Its 22 activation energies are 30 kJ/mol (51%) too low on average. No molecule tested an oxidation, fluoride's attack on Si, or any bond of Si or Ge but Si–O, and nothing tested HfO₂, ZrO₂, a low-k film or any III–V compound but AlN. For bonds of Ge, ωB97M-V rightly makes SiGe slower than Si in TMAH, but with a barrier 40 kJ/mol (46%) too high. That of Ge in H₂O₂ is 57 (83%) too high, which wrongly makes it slower than Si there, though it really etches far faster. In our own tests, three new searches in place of the one, with an earlier and less thorough way of following them up, moved 102 barriers by 4 kJ/mol (6%) on average, 13 of them by over 10, and by at most 26. Converging and vibrating the structures again in a triple-zeta basis on every atom moved 21 smaller cases' barriers by 1.2 kJ/mol (1.4%) on average, and by at most 4. The forces leave out the grid's response. Adding it, on a finer grid, moved 34 structures' free energies by 0.3 kJ/mol on average (0.4% of a typical barrier), and by at most 3.", "separate_reactants": {"about": "The zero of every level is the cluster alone at 1 mol/L, and the etchant together with its waters at 13.8 mol/L, which is pure water's 55.3 shared among such clusters, each in the continuum.", "cluster": {"centre": "Si2", "centre's_charge": 1.23, "centre's_neighbours": [{"atoms": "Si2–Ge5", "group": "GeH₃, which leaves", "length_ang": 2.396, "bond_order": 0.94, "charge": 0.19}, {"atoms": "Si2–F1", "group": "F", "length_ang": 1.631, "bond_order": 0.62, "charge": -0.59, "hydrogen_bonds_accepted": 0, "angle_from_the_leaving_atom": 109}, {"atoms": "Si2–F3", "group": "F", "length_ang": 1.631, "bond_order": 0.62, "charge": -0.59, "hydrogen_bonds_accepted": 0, "angle_from_the_leaving_atom": 108}, {"atoms": "Si2–Ge4", "group": "GeH₃", "length_ang": 2.396, "bond_order": 0.94, "charge": 0.19, "angle_from_the_leaving_atom": 119}], "highest_filled_eV": -9.366, "lowest_empty_eV": 1.004}, "etchant_with_its_waters": {"molecules": "4 H₂O", "highest_filled_eV": -11.552}}, "mechanism": "associative: the centre takes a new group, and the bond breaks afterwards", "lowest_path_found": [{"point": "the reactants' complex", "molecules": "Ge₂SiH₆F₂ + 4 H₂O", "free_energy_at_25_C_kJ_per_mol": {"ωB97M-V": 19.7, "PBE0-D3(BJ)": 23.3, "r²SCAN-D4": 20.3, "LC-ωPBE-D3(BJ)": 21.9, "ωB97M-V in C-PCM": 22.8}, "energy_without_thermal_terms_by_ωB97M-V_kJ_per_mol": -28.1, "centre": "Si2", "centre's_charge": 1.21, "centre's_neighbours": [{"atoms": "Si2–Ge5", "group": "GeH₃, which leaves", "length_ang": 2.394, "bond_order": 0.94, "charge": 0.2}, {"atoms": "Si2–F1", "group": "F", "length_ang": 1.646, "bond_order": 0.59, "charge": -0.6, "hydrogen_bonds_accepted": 0, "angle_from_the_leaving_atom": 105}, {"atoms": "Si2–F3", "group": "F", "length_ang": 1.631, "bond_order": 0.62, "charge": -0.59, "hydrogen_bonds_accepted": 0, "angle_from_the_leaving_atom": 111}, {"atoms": "Si2–Ge4", "group": "GeH₃", "length_ang": 2.394, "bond_order": 0.94, "charge": 0.2, "angle_from_the_leaving_atom": 123}]}, {"point": "saddle 1", "what": "Between the two ends of its descents, Si2–O7 forms, H16 moves from O7 to O6 and H22 moves from O6 to O9.", "unstable_mode_per_cm": "501i", "that_mode_mostly_changes": ["O6–H22", "O9–H22"], "free_energy_at_25_C_kJ_per_mol": {"ωB97M-V": 53.4, "PBE0-D3(BJ)": 48.0, "r²SCAN-D4": 40.0, "LC-ωPBE-D3(BJ)": 49.0, "ωB97M-V in C-PCM": 62.5}, "energy_without_thermal_terms_by_ωB97M-V_kJ_per_mol": 3.6, "centre": "Si2", "centre's_charge": 1.27, "centre's_neighbours": [{"atoms": "Si2–Ge5", "group": "GeH₃, which leaves", "length_ang": 2.409, "bond_order": 0.89, "charge": 0.13}, {"atoms": "Si2–F1", "group": "F", "length_ang": 1.667, "bond_order": 0.57, "charge": -0.61, "hydrogen_bonds_accepted": 0, "angle_from_the_leaving_atom": 119}, {"atoms": "Si2–F3", "group": "F", "length_ang": 1.744, "bond_order": 0.46, "charge": -0.66, "hydrogen_bonds_accepted": 0, "angle_from_the_leaving_atom": 90}, {"atoms": "Si2–Ge4", "group": "GeH₃", "length_ang": 2.403, "bond_order": 0.89, "charge": 0.12, "angle_from_the_leaving_atom": 124}, {"atoms": "Si2–O7", "group": "OH", "length_ang": 1.833, "bond_order": 0.49, "charge": -0.85, "hydrogen_bonds_accepted": 2, "angle_from_the_leaving_atom": 89}], "other_changing_bonds": [{"atoms": "O6–H22", "length_ang": 1.241, "bond_order": 0.39}, {"atoms": "O7–H16", "length_ang": 1.587, "bond_order": 0.16}, {"atoms": "O9–H22", "length_ang": 1.181, "bond_order": 0.45}]}, {"point": "intermediate 1", "what": "an adduct", "molecules": "Ge₂SiH₇OF₂⁻ + H₃O⁺ + 2 H₂O", "free_energy_at_25_C_kJ_per_mol": {"ωB97M-V": 29.8, "PBE0-D3(BJ)": 28.1, "r²SCAN-D4": 22.6, "LC-ωPBE-D3(BJ)": 28.1, "ωB97M-V in C-PCM": 38.0}, "energy_without_thermal_terms_by_ωB97M-V_kJ_per_mol": -23.4, "centre": "Si2", "centre's_charge": 1.25, "centre's_neighbours": [{"atoms": "Si2–Ge5", "group": "GeH₃, which leaves", "length_ang": 2.401, "bond_order": 0.9, "charge": 0.15}, {"atoms": "Si2–F1", "group": "F", "length_ang": 1.75, "bond_order": 0.45, "charge": -0.66, "hydrogen_bonds_accepted": 0, "angle_from_the_leaving_atom": 93}, {"atoms": "Si2–F3", "group": "F", "length_ang": 1.784, "bond_order": 0.41, "charge": -0.63, "hydrogen_bonds_accepted": 1, "angle_from_the_leaving_atom": 88}, {"atoms": "Si2–Ge4", "group": "GeH₃", "length_ang": 2.403, "bond_order": 0.89, "charge": 0.14, "angle_from_the_leaving_atom": 124}, {"atoms": "Si2–O9", "group": "OH", "length_ang": 1.715, "bond_order": 0.65, "charge": -0.84, "hydrogen_bonds_accepted": 1, "angle_from_the_leaving_atom": 119}]}, {"point": "saddle 2", "what": "Between the two ends of its descents, Si2–Ge5 breaks.", "unstable_mode_per_cm": "67i", "that_mode_mostly_changes": ["Si2–Ge5"], "free_energy_at_25_C_kJ_per_mol": {"ωB97M-V": 62.0, "PBE0-D3(BJ)": 61.9, "r²SCAN-D4": 56.5, "LC-ωPBE-D3(BJ)": 77.5, "ωB97M-V in C-PCM": 78.2}, "energy_without_thermal_terms_by_ωB97M-V_kJ_per_mol": 17.0, "centre": "Si2", "centre's_charge": 1.58, "centre's_neighbours": [{"atoms": "Si2–Ge5", "group": "GeH₃, which leaves", "length_ang": 3.284, "bond_order": 0.21, "charge": -0.34}, {"atoms": "Si2–F1", "group": "F", "length_ang": 1.618, "bond_order": 0.62, "charge": -0.58, "hydrogen_bonds_accepted": 0, "angle_from_the_leaving_atom": 84}, {"atoms": "Si2–F3", "group": "F", "length_ang": 1.637, "bond_order": 0.58, "charge": -0.6, "hydrogen_bonds_accepted": 0, "angle_from_the_leaving_atom": 176}, {"atoms": "Si2–Ge4", "group": "GeH₃", "length_ang": 2.374, "bond_order": 0.93, "charge": 0.17, "angle_from_the_leaving_atom": 78}, {"atoms": "Si2–O7", "group": "OH", "length_ang": 1.661, "bond_order": 0.71, "charge": -0.86, "hydrogen_bonds_accepted": 1, "angle_from_the_leaving_atom": 78}]}, {"point": "intermediate 2", "what": "an intermediate with the bond broken and a new group on the centre", "molecules": "GeSiH₄OF₂ + GeH₃⁻ + H₃O⁺ + 2 H₂O", "free_energy_at_25_C_kJ_per_mol": {"ωB97M-V": 44.7, "PBE0-D3(BJ)": 41.4, "r²SCAN-D4": 33.2, "LC-ωPBE-D3(BJ)": 59.3, "ωB97M-V in C-PCM": 55.3}, "energy_without_thermal_terms_by_ωB97M-V_kJ_per_mol": 11.1, "centre": "Si2", "centre's_charge": 1.65, "centre's_neighbours": [{"atoms": "Si2–Ge5", "group": "GeH₃, which leaves", "length_ang": 4.384, "bond_order": 0, "charge": -0.3}, {"atoms": "Si2–F1", "group": "F", "length_ang": 1.618, "bond_order": 0.62, "charge": -0.59, "hydrogen_bonds_accepted": 0, "angle_from_the_leaving_atom": 83}, {"atoms": "Si2–F3", "group": "F", "length_ang": 1.619, "bond_order": 0.62, "charge": -0.59, "hydrogen_bonds_accepted": 0, "angle_from_the_leaving_atom": 95}, {"atoms": "Si2–Ge4", "group": "GeH₃", "length_ang": 2.374, "bond_order": 0.93, "charge": 0.18, "angle_from_the_leaving_atom": 145}, {"atoms": "Si2–O8", "group": "OH", "length_ang": 1.617, "bond_order": 0.81, "charge": -0.89, "hydrogen_bonds_accepted": 1, "angle_from_the_leaving_atom": 34}], "imaginary_modes_counted_as_real_per_cm": ["28i", "13i"]}, {"point": "saddle 3", "what": "Between the two ends of its descents, H19 moves from O7 to O8 and H21 moves from O8 to Ge5.", "unstable_mode_per_cm": "720i", "that_mode_mostly_changes": ["O8–H21", "Ge5–H21"], "free_energy_at_25_C_kJ_per_mol": {"ωB97M-V": 42.1, "PBE0-D3(BJ)": 35.9, "r²SCAN-D4": 24.7, "LC-ωPBE-D3(BJ)": 52.9, "ωB97M-V in C-PCM": 50.9}, "energy_without_thermal_terms_by_ωB97M-V_kJ_per_mol": 16.5, "note": "By ωB97M-V, with the thermal terms, it lies under a neighbouring minimum, and so is no barrier from that side.", "centre": "Si2", "centre's_charge": 1.64, "centre's_neighbours": [{"atoms": "Si2–Ge5", "group": "GeH₃, which leaves", "length_ang": 4.298, "bond_order": 0, "charge": -0.18}, {"atoms": "Si2–F1", "group": "F", "length_ang": 1.623, "bond_order": 0.61, "charge": -0.59, "hydrogen_bonds_accepted": 0, "angle_from_the_leaving_atom": 86}, {"atoms": "Si2–F3", "group": "F", "length_ang": 1.622, "bond_order": 0.61, "charge": -0.59, "hydrogen_bonds_accepted": 0, "angle_from_the_leaving_atom": 93}, {"atoms": "Si2–Ge4", "group": "GeH₃", "length_ang": 2.376, "bond_order": 0.93, "charge": 0.17, "angle_from_the_leaving_atom": 147}, {"atoms": "Si2–O8", "group": "OH", "length_ang": 1.606, "bond_order": 0.85, "charge": -0.92, "hydrogen_bonds_accepted": 1, "angle_from_the_leaving_atom": 34}], "other_changing_bonds": [{"atoms": "Ge5–H21", "length_ang": 1.935, "bond_order": 0.44}, {"atoms": "O7–H19", "length_ang": 1.024, "bond_order": 0.65}, {"atoms": "O8–H19", "length_ang": 1.538, "bond_order": 0.17}, {"atoms": "O8–H21", "length_ang": 1.16, "bond_order": 0.46}], "other_imaginary_modes_counted_as_real_per_cm": ["16i"]}, {"point": "the products' complex", "molecules": "GeSiH₄OF₂ + GeH₄ + 3 H₂O", "free_energy_at_25_C_kJ_per_mol": {"ωB97M-V": -88.9, "PBE0-D3(BJ)": -75.3, "r²SCAN-D4": -87.5, "LC-ωPBE-D3(BJ)": -84.6, "ωB97M-V in C-PCM": -85.5}, "energy_without_thermal_terms_by_ωB97M-V_kJ_per_mol": -123.9, "centre": "Si2", "centre's_charge": 1.65, "centre's_neighbours": [{"atoms": "Si2–Ge5", "group": "GeH₄, which leaves", "length_ang": 4.315, "bond_order": 0, "charge": 0.38}, {"atoms": "Si2–F1", "group": "F", "length_ang": 1.621, "bond_order": 0.62, "charge": -0.59, "hydrogen_bonds_accepted": 0}, {"atoms": "Si2–F3", "group": "F", "length_ang": 1.619, "bond_order": 0.62, "charge": -0.58, "hydrogen_bonds_accepted": 0}, {"atoms": "Si2–Ge4", "group": "GeH₃", "length_ang": 2.372, "bond_order": 0.93, "charge": 0.18}, {"atoms": "Si2–O7", "group": "OH", "length_ang": 1.61, "bond_order": 0.83, "charge": -0.91, "hydrogen_bonds_accepted": 1}]}], "barrier": {"at_25_C_kJ_per_mol": {"ωB97M-V": 62.0, "PBE0-D3(BJ)": 61.9, "r²SCAN-D4": 56.5, "LC-ωPBE-D3(BJ)": 77.5, "ωB97M-V in C-PCM": 78.2}, "range_over_the_methods_kJ_per_mol": 21.7, "that_range_as_percent_of_ωB97M-V's_barrier": 35, "by_ωB97M-V_it_runs": "from the separate reactants to saddle 2", "its_parts_by_ωB97M-V_kJ_per_mol": {"energy_in_a_vacuum": 93.7, "the_continuum": -76.7, "zero_point_energy": 1.3, "thermal_enthalpy": -0.5, "minus_T_times_entropy": 44.2}, "the_same_rise_by_the_structures'_B3LYP-D4_kJ_per_mol": 75.9}, "rates": [{"celsius": 25, "barrier_by_ωB97M-V_kJ_per_mol": 62.0, "log10_of_the_rate_per_second_in_pure_water": {"ωB97M-V": 1.9, "PBE0-D3(BJ)": 1.9, "r²SCAN-D4": 2.9, "LC-ωPBE-D3(BJ)": -0.8, "ωB97M-V in C-PCM": -0.9}}, {"celsius": 80, "barrier_by_ωB97M-V_kJ_per_mol": 71.0, "log10_of_the_rate_per_second_in_pure_water": {"ωB97M-V": 2.4, "PBE0-D3(BJ)": 2.4, "r²SCAN-D4": 3.2, "LC-ωPBE-D3(BJ)": 0.1, "ωB97M-V in C-PCM": 0.0}}, {"celsius": 160, "barrier_by_ωB97M-V_kJ_per_mol": 84.1, "log10_of_the_rate_per_second_in_pure_water": {"ωB97M-V": 2.8, "PBE0-D3(BJ)": 2.8, "r²SCAN-D4": 3.5, "LC-ωPBE-D3(BJ)": 0.9, "ωB97M-V in C-PCM": 0.9}}], "other_minima": [{"point": "intermediate 3", "what": "an adduct", "molecules": "Ge₂SiH₈OF₂ + 3 H₂O", "free_energy_at_25_C_kJ_per_mol": {"ωB97M-V": 20.5, "PBE0-D3(BJ)": 24.0, "r²SCAN-D4": 21.5, "LC-ωPBE-D3(BJ)": 21.7, "ωB97M-V in C-PCM": 21.8}, "energy_without_thermal_terms_by_ωB97M-V_kJ_per_mol": -27.0, "centre": "Si2", "centre's_charge": 1.22, "centre's_neighbours": [{"atoms": "Si2–Ge5", "group": "GeH₃, which leaves", "length_ang": 2.392, "bond_order": 0.93, "charge": 0.18}, {"atoms": "Si2–F1", "group": "F", "length_ang": 1.69, "bond_order": 0.52, "charge": -0.64, "hydrogen_bonds_accepted": 0, "angle_from_the_leaving_atom": 97}, {"atoms": "Si2–F3", "group": "F", "length_ang": 1.644, "bond_order": 0.6, "charge": -0.59, "hydrogen_bonds_accepted": 0, "angle_from_the_leaving_atom": 117}, {"atoms": "Si2–Ge4", "group": "GeH₃", "length_ang": 2.395, "bond_order": 0.92, "charge": 0.17, "angle_from_the_leaving_atom": 124}, {"atoms": "Si2–O6", "group": "OH₂", "length_ang": 2.15, "bond_order": 0.27, "charge": -0.74, "hydrogen_bonds_accepted": 0, "angle_from_the_leaving_atom": 83}], "imaginary_modes_counted_as_real_per_cm": ["6i"]}], "net_reaction": {"about": "That bond's reaction with the neutral reagent, between separate molecules in the continuum with no explicit water, each at 1 mol/L but for water, which is pure. Against eight measured equilibria, ωB97M-V's net reactions are 28 kJ/mol (109%) too favourable for the four in which HF replaces a borate's OH, and 6 (47%) off on average for the rest.", "smiles": "F[Si](F)([GeH3])[GeH3] + O >> O[Si](F)(F)[GeH3] + [GeH4]", "free_energy_at_25_C_kJ_per_mol": {"ωB97M-V": -113.8, "PBE0-D3(BJ)": -97.4, "r²SCAN-D4": -110.2, "LC-ωPBE-D3(BJ)": -105.5, "CCSD(T)": -110.0, "ωB97M-V in C-PCM": -119.4}, "energy_without_thermal_terms_by_ωB97M-V_kJ_per_mol": -98.0}, "other_saddles_or_held_points": {"about": "These are the structures' own B3LYP-D4 energies, with no thermal terms, above the reactants' complex. None is on the paths above.", "list": [{"between": ["the reactants' complex", "intermediate 3"], "is_a_saddle": true, "energy_kJ_per_mol": 7.7, "changing_bonds_ang": ["Si–O 2.32"]}]}, "starts_in_the_search": 8592, "series": ["Si–GeH₃, with F or GeH₃ on the centre, in which what changes is the number of GeH₃ groups on the centre", "Si(GeH₃)–GeH₃, with H or F on the centre, in which what changes is the number of F groups on the centre", "Si(GeH₃)–GeH₃, with OH or F on the centre, in which what changes is the number of F groups on the centre", "MF₂ with two M′H₃ groups, one of which leaves, in which what changes is the elements M and M′", "Si(GeH₃)F₂–GeH₃ with each etchant"], "structures_ang": {"the separate cluster": ["F -2.031 0.444 -0.873", "Si -0.818 0.117 0.166", "F -1.579 0.070 1.608", "Ge 0.021 -2.073 -0.325", "Ge 0.701 1.970 0.179", "H -1.099 -3.116 -0.157", "H 0.538 -2.091 -1.774", "H 1.180 -2.392 0.636", "H -0.047 3.262 0.555", "H 1.813 1.694 1.206", "H 1.323 2.115 -1.221"], "the reactants' complex": ["F 0.008 0.176 3.403", "Si -0.338 -0.031 1.806", "F 1.105 0.367 1.158", "Ge -1.993 1.630 1.323", "Ge -0.758 -2.375 1.559", "O 0.359 2.084 -1.824", "O -0.713 -0.268 -0.891", "O 1.463 -1.625 -1.768", "O 2.780 0.782 -1.966", "H -3.130 1.022 0.485", "H -2.583 2.179 2.639", "H -1.357 2.796 0.542", "H -0.791 -3.060 2.942", "H 0.353 -3.023 0.711", "H -2.114 -2.593 0.866", "H 0.248 2.755 -1.133", "H -0.139 1.299 -1.490", "H -1.543 -0.638 -1.226", "H 0.011 -0.854 -1.237", "H 3.322 0.995 -1.191", "H 1.798 -2.142 -1.019", "H 1.972 1.346 -1.878", "H 2.040 -0.821 -1.810"], "saddle 1": ["F -1.466 2.167 1.558", "Si -0.064 1.283 1.381", "F 0.798 2.565 2.191", "Ge 0.468 -0.289 3.119", "Ge 1.292 1.604 -0.583", "O 0.093 -2.174 -0.388", "O -1.022 0.010 0.475", "O -1.775 0.331 -2.122", "O -0.373 -1.753 -2.721", "H 1.036 0.327 4.421", "H -0.759 -1.147 3.523", "H 1.531 -1.300 2.616", "H 1.649 0.290 -1.317", "H 2.630 2.322 -0.283", "H 0.556 2.483 -1.629", "H -0.301 -1.330 0.025", "H 1.043 -2.160 -0.187", "H -1.822 -0.277 0.946", "H -1.555 0.299 -1.152", "H 0.432 -1.517 -3.213", "H -1.393 1.166 -2.437", "H -0.077 -2.006 -1.606", "H -0.921 -0.896 -2.618"], "intermediate 1": ["F 2.239 0.823 -1.224", "Si 1.201 -0.434 -0.588", "F 0.160 -1.697 0.121", "Ge -0.636 0.420 -1.882", "Ge 2.672 -2.177 -1.337", "O -1.603 2.897 1.082", "O -2.038 -1.273 1.588", "O -0.730 0.804 2.316", "O 1.393 0.194 0.996", "H -0.392 0.265 -3.404", "H -0.822 1.946 -1.655", "H -2.006 -0.236 -1.586", "H 3.060 -3.132 -0.180", "H 1.983 -3.066 -2.403", "H 3.994 -1.680 -1.970", "H -1.492 2.739 0.128", "H -2.553 3.055 1.202", "H -1.352 0.017 2.089", "H -1.324 -1.547 0.966", "H 0.151 0.578 1.840", "H -1.106 1.632 1.849", "H -2.804 -1.071 1.027", "H 2.007 0.945 1.026"], "saddle 2": ["F 0.293 3.269 -0.997", "Si 0.698 1.755 -0.596", "F 2.322 1.851 -0.785", "Ge 0.438 1.154 1.685", "Ge -2.551 1.346 -0.353", "O 2.770 -1.770 0.557", "O 0.397 0.696 -1.840", "O 0.881 -1.855 -1.171", "O -1.344 -2.278 -0.012", "H -0.244 2.312 2.433", "H 1.819 0.875 2.326", "H -0.424 -0.112 1.790", "H -3.233 1.802 1.012", "H -3.047 -0.180 -0.241", "H -3.751 1.808 -1.298", "H 1.638 -1.822 -0.474", "H 2.632 -1.067 1.214", "H -0.559 0.603 -2.010", "H 3.622 -1.559 0.140", "H -0.012 -2.048 -0.677", "H 0.786 -0.929 -1.535", "H -1.910 -1.482 -0.115", "H -1.222 -2.369 0.947"], "intermediate 2": ["F -3.219 -0.245 0.360", "Si -2.188 -0.609 -0.833", "F -3.005 -0.127 -2.145", "Ge -1.724 -2.937 -0.909", "Ge -0.540 3.355 0.055", "O 1.625 -2.448 1.285", "O 1.630 -0.425 -0.304", "O -0.850 0.286 -0.674", "O 2.660 1.609 0.858", "H -2.986 -3.705 -1.331", "H -0.591 -3.178 -1.919", "H -1.280 -3.391 0.492", "H -1.397 4.146 1.135", "H 0.875 3.652 0.748", "H -0.437 4.539 -1.000", "H 0.791 -2.935 1.174", "H 1.637 -2.185 2.220", "H 2.068 0.387 0.157", "H 0.664 -0.181 -0.477", "H 1.634 -1.216 0.347", "H -0.840 1.323 -0.459", "H 2.012 2.344 0.802", "H 3.459 1.941 0.418"], "saddle 3": ["F -3.159 -0.279 0.465", "Si -2.142 -0.588 -0.761", "F -3.000 -0.075 -2.038", "Ge -1.730 -2.922 -0.931", "Ge -0.533 3.322 0.007", "O 1.618 -2.476 1.254", "O 1.623 -0.405 -0.287", "O -0.816 0.306 -0.604", "O 2.673 1.622 0.899", "H -3.012 -3.660 -1.351", "H -0.625 -3.160 -1.973", "H -1.263 -3.448 0.439", "H -1.499 4.100 0.985", "H 0.835 3.679 0.740", "H -0.436 4.400 -1.145", "H 0.788 -2.962 1.112", "H 1.608 -2.239 2.196", "H 2.070 0.391 0.181", "H 0.643 -0.151 -0.439", "H 1.634 -1.208 0.345", "H -0.786 1.446 -0.393", "H 2.030 2.357 0.831", "H 3.479 1.951 0.468"], "the products' complex": ["F -0.457 0.948 3.591", "Si -0.624 0.944 1.979", "F -1.975 0.074 1.786", "Ge -0.862 3.160 1.166", "Ge -1.648 -0.816 -1.825", "O 1.790 0.563 -1.203", "O 0.623 0.176 1.310", "O 1.049 -2.362 1.173", "O 1.915 -2.190 -1.400", "H -2.121 3.794 1.779", "H -0.982 3.124 -0.365", "H 0.381 3.967 1.574", "H -3.126 -0.934 -2.241", "H -0.754 -1.154 -3.032", "H -1.363 0.623 -1.366", "H 1.358 0.550 -0.321", "H 1.115 0.918 -1.801", "H -1.357 -1.796 -0.680", "H 1.779 -2.663 1.736", "H 1.392 -2.409 0.241", "H 0.776 -0.832 1.334", "H 1.212 -2.484 -1.999", "H 1.880 -1.202 -1.437"], "intermediate 3": ["F -1.694 -0.090 3.235", "Si -1.203 -0.326 1.636", "F -1.174 -1.964 1.778", "Ge 0.930 0.752 1.794", "Ge -3.126 0.627 0.580", "O -0.670 -0.836 -0.384", "O 1.474 -2.427 -0.664", "O 2.595 -0.403 -2.127", "O 0.298 1.190 -1.938", "H 1.205 1.279 3.220", "H 0.986 1.956 0.829", "H 2.076 -0.205 1.405", "H -3.980 1.453 1.567", "H -4.020 -0.487 -0.008", "H -2.708 1.551 -0.582", "H 0.087 -1.486 -0.449", "H -0.406 -0.078 -0.963", "H 1.990 -1.745 -1.164", "H 1.926 -2.507 0.190", "H 1.846 0.234 -2.089", "H 3.335 0.054 -1.699", "H -0.159 1.458 -2.752", "H 0.391 2.003 -1.414"]}, "run_times": ["search by a learned potential (OrbMol-v2) plus a model of solvation, 3 runs (11 to 23 atoms): 70 to 1,235 s each on 16 vCPUs (AMD EPYC, Intel Xeon).", "convergence of saddles, with the descents to their ends, by B3LYP-D4 in C-PCM water, in PySCF, 7 runs (23 atoms): 330 to 1,359 s each on 8 vCPUs (AMD EPYC, Intel Xeon).", "relaxation of the lowest candidates by B3LYP-D4 in C-PCM water, in PySCF, 6 runs (23 atoms): 213 to 895 s each on 8 vCPUs (AMD EPYC, Intel Xeon).", "vibrations by B3LYP-D4 in C-PCM water, in PySCF, 8 runs (23 atoms): 429 to 855 s each on 16 vCPUs (AMD EPYC).", "def2-TZVPD single points in PySCF, in four functionals in SMD water, and in ωB97M-V also in C-PCM and a vacuum, 15 runs (3 to 23 atoms): 18 to 1,011 s each on 4 vCPUs (AMD EPYC, Intel Xeon).", "relaxation of the lowest candidates by B3LYP-D4 in C-PCM water, in PySCF, 5 runs (3 to 12 atoms): 17 to 133 s each on 4 vCPUs (AMD EPYC, Intel Xeon).", "vibrations by B3LYP-D4 in C-PCM water, in PySCF, 5 runs (3 to 12 atoms): 7 to 388 s each on 4 vCPUs (AMD EPYC, Intel Xeon).", "search by a learned potential (OrbMol-v2) plus a model of solvation, 3 runs (3 to 9 atoms): 10 to 170 s each on 4 vCPUs (AMD EPYC)."]}